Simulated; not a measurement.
{"formula": "Ba2InSbO6", "space_group": "Fm-3m", "property": "phonon spectrum", "method": {"name": "harmonic phonons by finite displacements in r²SCAN", "program": "The DFT code for the forces and phonopy 4.13 for the interpolation, with our own scripts for the force constants and sums", "known_error": "In our tests of r²SCAN on insulators without moments, the highest optical frequency at Γ, without any longitudinal shift, was typically 1.3% from the measured one (91 crystals) and the entropy at 298 K 1.2% (62), with nine in ten within about 6 and 4%, but one soft polar mode was 30% too low."}, "notes": ["The force constants are from frozen waves at 6 distinct wavevectors, on a superlattice that is at least 16 Å across.", "The LO–TO splitting is from Born charges and ε∞ found by perturbation theory with r²SCAN.", "The sums over the modes are given whether or not the crystal survives to each temperature, and leave out anharmonicity and thermal expansion.", "An instability between the calculated wavevectors could be missed, as could a weak one to a uniform strain.", "The Debye temperature is that of a Debye spectrum with the same mean frequency, and can lie far from the usual one, which rests on the sound waves.", "The dispersion's lines are in the reciprocal axes of the conventional cell, and run from Γ up to the wave that doubles the primitive cell. A point with * is interpolated, which is least sure for the lowest branches, and can make a real mode imaginary. At ζ = 0 the longitudinal modes have their shift for that direction.", "The values leave out spin–orbit coupling.", "The remaining notes are on the crystal's structure and ground state.", "The gap of an oxide of Zn, Cd, In or tetravalent Sn in r²SCAN is often half the real one."], "values": {"has_imaginary_modes": false, "highest_frequency_cm-1": 750, "optical_frequencies_at_gamma_cm-1": [59, 59, 59, 114, 114, 114, 127, 127, 127, 211, 211, 211, 232, 232, 232, 307, 307, 307, 352, 352, 352, 493, 493, 624, 624, 624, 750], "frequencies_at_zone_boundary_cm-1": {"X": [90, 92, 92, 101, 101, 103, 123, 123, 141, 151, 208, 208, 209, 209, 211, 254, 254, 264, 313, 313, 334, 334, 401, 422, 495, 627, 627, 631, 690, 731], "L": [91, 91, 93, 93, 105, 105, 136, 150, 150, 151, 151, 196, 200, 200, 200, 204, 270, 270, 314, 314, 332, 332, 395, 406, 571, 571, 578, 578, 735, 742]}, "dispersion_cm-1": {"(ζ, 0, 0)": {"ζ = 0": [0, 0, 0, 59, 59, 59, 114, 114, 114, 127, 127, 144, 211, 211, 232, 232, 232, 258, 307, 307, 352, 352, 352, 399, 493, 493, 624, 624, 714, 750], "ζ = 1/2": [64, 64, 84, 103, 105, 107, 107, 126, 126, 143, 143, 175, 214, 215, 215, 243, 243, 249, 311, 311, 344, 344, 378, 409, 494, 562, 625, 625, 704, 745], "ζ = 1": [90, 92, 92, 101, 101, 103, 123, 123, 141, 151, 208, 208, 209, 209, 211, 254, 254, 264, 313, 313, 334, 334, 401, 422, 495, 627, 627, 631, 690, 731]}, "(ζ, ζ, 0)": {"ζ = 0": [0, 0, 0, 59, 59, 59, 114, 114, 114, 127, 127, 144, 211, 211, 232, 232, 232, 258, 307, 307, 352, 352, 352, 399, 493, 493, 624, 624, 714, 750], "ζ = 1/2": [80, 82, 96, 103, 106, 116, 133, 137, 146, 152, 158, 173, 192, 211, 218, 232, 252, 275, 310, 312, 335, 337, 394, 410, 539, 571, 578, 627, 723, 740], "ζ = 1": [90, 92, 92, 101, 101, 103, 123, 123, 141, 151, 208, 208, 209, 209, 211, 254, 254, 264, 313, 313, 334, 334, 401, 422, 495, 627, 627, 631, 690, 731]}, "(ζ, ζ, ζ)": {"ζ = 0": [0, 0, 0, 59, 59, 59, 114, 114, 114, 127, 127, 144, 211, 211, 232, 232, 232, 258, 307, 307, 352, 352, 352, 399, 493, 493, 624, 624, 714, 750], "ζ = 1/4*": [56, 56, 97, 99, 105, 108, 108, 117, 117, 138, 138, 142, 207, 207, 221, 244, 252, 252, 306, 306, 346, 346, 371, 407, 522, 522, 612, 612, 724, 748], "ζ = 1/2": [91, 91, 93, 93, 105, 105, 136, 150, 150, 151, 151, 196, 200, 200, 200, 204, 270, 270, 314, 314, 332, 332, 395, 406, 571, 571, 578, 578, 735, 742]}}, "density_of_states": {"bin_width_cm-1": 40, "percent_of_modes": [0, 2, 19, 12, 8, 10, 8, 6, 7, 2, 5, 0, 1, 3, 4, 6, 0, 2, 5]}, "mean_frequency_cm-1": 291, "mean_frequency_by_element_cm-1": {"Ba": 108, "In": 185, "Sb": 247, "O": 377}, "debye_temperature_of_the_mean_frequency_K": 558, "widest_gap_cm-1": 71, "branch_groups": [{"branches": 18, "range_cm-1": [0, 278], "kinetic_energy_percent": {"O": 41, "Ba": 33, "In": 16, "Sb": 10}}, {"branches": 6, "range_cm-1": [305, 422], "kinetic_energy_percent": {"O": 81, "Sb": 16}}, {"branches": 4, "range_cm-1": [493, 631], "kinetic_energy_percent": {"O": 96}}, {"branches": 2, "range_cm-1": [690, 750], "kinetic_energy_percent": {"O": 97}}], "zero_point_energy_meV_per_atom": 54.1, "vibrational_free_energy_meV_per_atom": {"50 K": 54, "100 K": 52, "200 K": 39, "298 K": 18, "600 K": -86, "1000 K": -280}, "vibrational_entropy_J_per_K_mol_atoms": {"50 K": 1.9, "100 K": 7.1, "200 K": 16.9, "298 K": 24.6, "600 K": 40.2, "1000 K": 52.5}, "isochoric_heat_capacity_J_per_K_mol_atoms": {"50 K": 4.5, "100 K": 10.8, "200 K": 17.5, "298 K": 20.6, "600 K": 23.6, "1000 K": 24.4}, "isochoric_specific_heat_at_298_K_J_per_g_K": 0.339, "mean_on_site_force_constant_N_per_m": {"Ba": 107, "In": 268, "Sb": 565, "O": 170}, "rms_displacement_along_one_axis_at_298_K_Å": {"Ba": 0.076, "In": 0.056, "Sb": 0.05, "O": 0.096}, "rms_displacement_along_one_axis_at_0_K_Å": {"Ba": 0.035, "In": 0.03, "Sb": 0.027, "O": 0.062}}, "structure": {"cell": {"a": 8.291}, "sites": [["Ba", "8c", 0.25, 0.25, 0.25], ["In", "4a", 0, 0, 0], ["Sb", "4b", 0.5, 0.5, 0.5], ["O", "24e", 0.26, 0, 0]], "relaxed_in": "r²SCAN", "starting_structure": "a calculated one from the Materials Cloud three-dimensional crystals database, as copied in the data set Massive Atomic Diversity"}, "ground_state": {"method": "r²SCAN", "program": "dft", "energy_above_hull_meV_per_atom": 0, "magnetic_order": "none"}, "notes_on_the_results": {"notes": ["The optical frequencies at Γ are without the shift of the longitudinal modes, which takes none above the highest.", "The zone's boundary is listed only where a wave doubles the cell. The softest mode there has 100% of its kinetic energy on Ba, and moves the atoms mostly along the wavevector. Ba moves furthest."]}, "run_times": {"this_property": ["r²SCAN single point, 16 runs: from 12 s (10 atoms, 256 k-points) to 2.1 min (40 atoms, 64 k-points) on 4 vCPUs, summing to 19 min.", "r²SCAN single point, 7 runs: from 10 s (10 atoms, 256 k-points) to 53 s (40 atoms, 64 k-points) on 16 vCPUs, summing to 4.0 min.", "r²SCAN single point, 2 runs (40 atoms, 64 k-points): 4 s each on one H100 GPU.", "r²SCAN DFPT permittivity and Born charges with their ground state (10 atoms, 5×5×5 k-mesh, further k-points of its own for the field's response): 22 s on 4 vCPUs (AMD EPYC 9R45).", "phonopy, phonon spectrum and thermal properties from given force constants (10 atoms): 2 s on 4 vCPUs (AMD EPYC).", "phonopy, phonon density of states from given force constants (10 atoms): 2 s on 4 vCPUs (AMD EPYC).", "phonopy, phonon dispersion from given force constants (10 atoms): 3 s on 4 vCPUs (AMD EPYC).", "Together these used 2.3 vCPU-hours and 7 s of an H100."]}}